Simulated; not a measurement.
{"formula": "V12CuGe3", "space_group": "Pmmm", "property": "orbital make-up of the electronic states", "method": {"name": "r²SCAN, with Löwdin's projections of the states", "program": "our DFT code", "known_error": "In our tests on 61 crystals, our DFT code and VASP agreed within 0.05 eV on a centre and 1 point on a share nine times in ten, but another choice of orbitals often changes a share by 10 to 60% of itself, and typically moves a centre by 0.1 eV, or by 0.3 for an early metal's d and 0.7 for a metal's p."}, "notes": ["Our DFT code projects the states on free atoms' orbitals, made orthogonal by Löwdin's method, and our own script averages over energy, so counts and shares are approximate.", "A shell's centre is the mean energy of the middle 80% of its filled states, over all its element's atoms, and its marks are the means around their 10% and 90% points. Its count includes its share of the bonds, so a formally empty shell has one too.", "Energies are from the Fermi level, and states are counted down to −12 eV, or −17 for V 3d, Ge 4s and Ge 4p. A shell may have gaps between its marks, so its centre is a mean and needn't be a level. Weight in a distant band can pull a mark far out, and the centre too.", "Densities of states are of both spins, and are converged to about 5%, except beside narrow peaks and in dips. Those at the Fermi level are averaged over about 0.1 eV, so beside a steep edge they take in its tail.", "The rest of the states lies in shells that aren't named, such as most elements' outer s, or in no orbital, as between the atoms. Most metals' empty p shells aren't projected on, so their neighbours' counts and shares take in part of that weight.", "The remaining notes are on the crystal's structure and ground state.", "r²SCAN can give a metal moments that are too large, or that the real one lacks, and can choose the wrong order."], "caution": "The crystal's structure or ground state is in some doubt; see the notes after the results.", "values": {"filled_shells": {"V 3d": {"electrons_per_atom": 4.0, "centre_eV": -1.58, "lower_mark_eV": -3.9, "upper_mark_eV": -0.3}, "Cu 3d": {"electrons_per_atom": 9.6, "centre_eV": -3.78, "lower_mark_eV": -4.2, "upper_mark_eV": -2.6}, "Ge 4s": {"electrons_per_atom": 1.3, "centre_eV": -9.72, "lower_mark_eV": -10.4, "upper_mark_eV": -6.9}, "Ge 4p": {"electrons_per_atom": 3.3, "centre_eV": -3.72, "lower_mark_eV": -5.3, "upper_mark_eV": -1.5}}, "states_at_the_fermi_level_per_eV_per_atom": 1.04, "mean_states_per_eV_per_atom_in_ranges_from_the_fermi_level": {"−1.5 to 0 eV": 1.13, "−0.3 to 0 eV": 1.18, "0 to 0.3 eV": 0.94, "0 to 1.5 eV": 0.73}, "shares_at_the_fermi_level_percent": {"V 3d": 86, "Ge 4p": 3, "Cu 3d": 1, "the rest": 9}, "states_at_the_fermi_level_per_eV_per_atom_of_its_element": {"V 3d": 1.19, "Cu 3d": 0.21, "Ge 4s": 0.015, "Ge 4p": 0.17}}, "structure": {"cell": {"a": 4.746, "b": 4.73, "c": 9.485}, "sites": [["V", "2m", 0, 0.2525, 0], ["V", "2n", 0, 0.2508, 0.5], ["V", "2s", 0.5, 0, 0.1214], ["V", "2s", 0.5, 0, 0.3699], ["V", "4x", 0.2516, 0.5, 0.2513], ["Cu", "1f", 0.5, 0.5, 0], ["Ge", "1h", 0.5, 0.5, 0.5], ["Ge", "2q", 0, 0, 0.2523]], "relaxed_in": "r²SCAN", "starting_structure": "a calculated one from the Alexandria database"}, "ground_state": {"method": "r²SCAN", "program": "our DFT code", "energy_above_hull_meV_per_atom": 24, "magnetic_order": "antiferromagnetic"}, "notes_on_the_results": {"notes": ["Within 1.5 eV of the Fermi level the density of states, per eV and atom and averaged over about 0.1 eV, is highest (1.31) at the lower end of that range. Within 1.5 eV of the Fermi level it is lowest (0.50) at +0.60 eV.", "The remaining notes are on the crystal's structure and ground state.", "In its magnetic order, a distortion shifts atoms by up to 0.05 Å, which is averaged out in the structure that is given."]}, "run_times": {"this_property": ["Our DFT code, r²SCAN single point with density of states (16 atoms, 256 k-points, 1,372-point k-mesh for the density of states, spin-polarised): 6.2 min on 16 vCPUs (AMD EPYC)."]}}